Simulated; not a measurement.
{"formula": "HgInUBr6", "space_group": "P-31c", "property": "altermagnetism and spin splitting", "method": {"name": "r²SCAN+U (U = 1 eV on uranium)", "program": "dft", "known_error": "Its classing of a given order agreed with a second analysis for all 137 antiferromagnets in our tests, so it is as sure as the calculated order and structure."}, "notes": ["These values belong to the calculated collinear order, which may well not be the real one, and another order would have others.", "The values leave out spin–orbit coupling.", "The remaining notes are on the crystal's structure and ground state.", "The moments on uranium are the spins alone, without the orbital moment, which opposes the spin and is usually as large or larger. The real moments on uranium, and their order, may be quite different, or they may vanish.", "In our tests on UO₂, CeO₂ and CeF₃, the gap in r²SCAN+U was about 1 to 3 eV too narrow (against the measured gaps in Chen and Kaltsoyannis, J. Phys. Chem. C 126, 11426, 2022; Lukens et al., Chemical Science, 2023; and Itoh et al., Journal of Luminescence, 2009).", "r²SCAN+U can choose the wrong magnetic order, or give one to a crystal that really has none."], "caution": "The crystal's structure or ground state is in some doubt; see the notes after the results.", "values": {"is_altermagnet": false, "largest_spin_moment_within_a_sphere_μB": 1.36}, "structure": {"cell": {"a": 8.022, "c": 13.757}, "sites": [["Hg", "2b", 0, 0, 0], ["In", "2c", "1/3", "2/3", 0.25], ["U", "2d", "2/3", "1/3", 0.25], ["Br", "12i", 0.0494, 0.3974, 0.6372]], "relaxed_in": "r²SCAN+U (U = 1 eV on uranium)", "starting_structure": "a calculated one from the Alexandria database"}, "ground_state": {"method": "r²SCAN+U", "program": "dft", "energy_above_hull_meV_per_atom": 195, "magnetic_order": "antiferromagnetic"}, "notes_on_the_results": {"notes": ["In the calculated order, spins are opposed in 2/3 of the U–U pairs at 8.02 Å and in 1/3 at 8.29 Å. The real crystal's pattern can be another.", "It isn't an altermagnet, since a translation takes one spin's atoms to the other's, which makes the two spins' bands the same at every k-point. None of the orders that were searched is one.", "The remaining notes are on the crystal's structure and ground state.", "The ground state's band edges weren't searched for again with spin–orbit coupling, so its gap with that may be too wide."]}}